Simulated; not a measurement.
{"formula": "ScPtSb", "space_group": "F-43m", "property": "doping limits", "method": {"name": "r²SCAN supercells of the charged native defects, at one k-point, corrected for their size, and set against HSE06's band edges", "program": "VASP 6.6.1, with our DFT code for the band edges and the permittivity, and pydefect 0.10.1 for the correction", "known_error": "Where two crystals' limits differed by 0.75 eV or more, the one with the lower value had reached the higher measured carrier density in 26 of 26 p-type pairs, mostly against three oxides, and 36 of 47 n-type ones, and in wide gaps the limits can be too hopeful by 0.7 eV or more."}, "notes": ["A limit is the Fermi level at which the first of these native defects costs nothing, and says nothing of whether a dopant dissolves or is shallow.", "The remaining notes are on the crystal's structure and ground state.", "With spin–orbit coupling a gap in r²SCAN is usually too narrow, so it needn't be nearer the real one than the gap without."], "caution": "The crystal's structure or ground state is in some doubt; see the notes after the results.", "structure": {"cell": {"a": 6.352}, "sites": [["Sc", "4a", 0, 0, 0], ["Pt", "4c", 0.25, 0.25, 0.25], ["Sb", "4b", 0.5, 0.5, 0.5]], "relaxed_in": "r²SCAN", "starting_structure": "a calculated one from the Materials Project"}, "values": {"host_band_gap_eV": 0.94, "p_type_limit_above_valence_band_eV": -1.36, "n_type_limit_below_conduction_band_eV": -0.16, "growth_for_these_limits": "the best for each doping"}, "ground_state": {"method": "r²SCAN", "program": "our DFT code", "energy_above_hull_meV_per_atom": 0, "magnetic_order": "none"}, "notes_on_the_results": {"notes": ["The limits are from vacancies of Sc, Pt and Sb; interstitial Sc, Pt and Sb; the antisites Sc on Pt, Sc on Sb, Pt on Sc, Pt on Sb, Sb on Sc and Sb on Pt. Net charges are in brackets, with any spin. The elements' usual charges are no guide here, so each is taken with its electrons paired at growing charges of both signs, up to one that is too great for it, and beyond 4 only as far as its ions' full charges lead. One that involves only Sc keeps its usual charge, though. Unpaired electrons are tried where one of those states has a level for them. A listed state needn't be the defect's stable one anywhere in the gap, and at a high charge may include carriers that the host traps beside it. A defect that rebuilds its bonds in a way that wasn't calculated may cost less, which would make a limit too hopeful. The supercell has 48 atoms, and its images lie 11.0 Å apart. There, at one mean-value k-point, away from Γ, VASP relaxed 139 defect structures with PBEsol, and then, with r²SCAN, each defect's best at each charge that it held. A relaxation stops, often at its first step in the second functional, once it is predicted to gain under 4 meV more in the first or 8 meV in the second, and that gain is counted. One that runs out of steps may have up to 50 meV left. The size correction (after Kumagai and Oba) uses a static permittivity of 18.7.", "Aligned by the mean electrostatic potential, HSE06's valence-band top lies 0.06 eV below r²SCAN's, and its conduction-band bottom 0.12 eV above r²SCAN's, whose gap is 0.76 eV with the supercell's settings. These values leave out spin–orbit coupling, which narrows the ground state's gap by 0.16 eV. The chemical potentials are bounded by the crystal's competing phases, calculated in our DFT code with r²SCAN at 0 K. Any lower form of its own formula is ignored.", "p-type limit: −1.36 eV, counted from the valence-band top into the gap, and so inside the band. Only with the Fermi level there would interstitial Sc (3+) and Pt on Sc (3+) cost nothing. This is in the growth that favours p-type doping most, with chemical potentials, counted from the elements at 0 K, of −2.66 eV for Sc, −0.92 eV for Pt and −0.34 eV for Sb, in equilibrium with solid PtSb₂ from the Materials Project.", "In that growth, with the Fermi level at the valence-band top, the formation energies, in the order in which the donors would pin it, are 4.08 eV for interstitial Sc (3+), 4.08 eV for Pt on Sc (3+), 4.27 eV for interstitial Pt (3+, spin 1/2), 6.22 eV for Sb on Pt (4+, spin 1/2), 3.50 eV for interstitial Pt (2+), 3.56 eV for Pt on Sc (2+, spin 1/2), 5.38 eV for interstitial Sb (3+), 5.82 eV for Sc on Sb (3+, spin 1/2), 5.85 eV for Sb on Pt (3+), 4.14 eV for interstitial Sc (2+, spin 1/2), 7.38 eV for Sc on Pt (3+), 4.93 eV for the Sb vacancy (2+, spin 1/2), 5.06 eV for Sc on Sb (2+), 5.38 eV for interstitial Sb (2+, spin 1/2), 5.52 eV for Sb on Pt (2+, spin 1/2), 2.98 eV for interstitial Pt (+, spin 1/2), 3.13 eV for Pt on Sc (+), 3.36 eV for Pt on Sb (+), 6.88 eV for Sc on Pt (2+, spin 1/2), 4.32 eV for the Sb vacancy (+), 4.66 eV for Sc on Sb (+, spin 1/2), 5.41 eV for interstitial Sb (+), 5.58 eV for Sb on Pt (+) and 6.49 eV for Sc on Pt (+, spin 1). Where a defect costs more at a greater charge, by these energies it never takes that charge with the Fermi level in the gap. Interstitial Sc (3+) has 4 Sb at 2.83 Å, 4 Sc at 2.91 Å and 6 Pt at 3.12 Å.", "n-type limit: −0.16 eV, counted from the conduction-band bottom into the gap, and so inside the band. Only with the Fermi level there would the Sc vacancy (3−) and Sc on Sb (2−) cost nothing. By HSE06's edges that is too near the edge to tell whether n-type doping is hindered. This is in the growth that favours n-type doping most, with chemical potentials, counted from the elements at 0 K, of −1.18 eV for Sc, −1.68 eV for Pt and −1.06 eV for Sb, in equilibrium with solid ScSb from the Materials Project.", "In that growth, with the Fermi level at the conduction-band bottom, the formation energies, in the order in which the acceptors would pin it, are 0.48 eV for the Sc vacancy (3−), 0.32 eV for Sc on Sb (2−), 0.40 eV for the Pt vacancy (2−), 1.13 eV for Pt on Sb (4−, spin 1/2), 1.16 eV for Pt on Sb (3−, spin 1), 0.50 eV for the Pt vacancy (−, spin 1/2), 2.42 eV for the Sb vacancy (4−, spin 1/2), 1.36 eV for the Sc vacancy (2−, spin 1/2), 2.32 eV for the Sb vacancy (3−, spin 1), 1.55 eV for Pt on Sb (2−, spin 3/2), 2.66 eV for Pt on Sc (3−), 3.96 eV for Sc on Pt (4−, spin 3/2), 2.31 eV for the Sb vacancy (2−, spin 3/2), 1.19 eV for Sc on Sb (−, spin 1/2), 3.64 eV for Sc on Pt (3−, spin 2), 6.77 eV for Sb on Pt (5−), 3.06 eV for interstitial Pt (2−), 6.16 eV for Sb on Pt (4−, spin 1/2), 3.27 eV for Pt on Sc (2−, spin 1/2), 5.58 eV for Sb on Pt (3−), 3.74 eV for Sc on Pt (2−, spin 3/2), 2.33 eV for Pt on Sb (−, spin 1), 5.35 eV for Sb on Pt (2−, spin 1/2), 2.83 eV for the Sb vacancy (−, spin 1), 3.23 eV for interstitial Pt (−, spin 1/2), 3.78 eV for Sc on Pt (−, spin 2), 4.06 eV for Pt on Sc (−), 5.20 eV for Sb on Pt (−) and 5.93 eV for interstitial Sb (−). Where a defect costs more at a greater charge, by these energies it never takes that charge with the Fermi level in the gap. Around the Sc vacancy (3−), its 4 nearest Pt (at first 2.75 Å away) move about 0.15 Å outwards, and its 6 nearest Sb (at first 3.18 Å away) move about 0.1 Å inwards.", "The Pt vacancy (2+), the Pt vacancy (+), the Sb vacancy (3+), interstitial Pt (4+), Sc on Sb (4+), Pt on Sb (3+), Pt on Sb (2+), Sb on Sc (2+) and Sb on Sc (+) are left out, since each doesn't hold that charge here, and takes electrons from the valence band or from distant atoms. The Pt vacancy (4−), the Pt vacancy (3−), interstitial Pt (4−), interstitial Pt (3−), interstitial Sb (3−), interstitial Sb (2−), Sc on Sb (4−), Sc on Sb (3−), Sb on Sc (2−), Sb on Sc (−), Sb on Pt (7−) and Sb on Pt (6−) are left out, since each doesn't hold that charge here, and gives electrons to the conduction band or to distant atoms. Whether a defect holds a charge was tested only in PBEsol or r²SCAN, so a state that is left out might be held with the Fermi level between r²SCAN's band edge and HSE06's. Both limits lie beyond r²SCAN's own band edges, so such a state could pin the Fermi level sooner. A hole or an electron in a wide orbital that is made of a band's own states is taken to move with that band's edge from r²SCAN to HSE06. The formation energies above include that change, which is 0.12 eV for the Sb vacancy (+), 0.18 eV for the Sb vacancy (2+, spin 1/2), 0.06 eV for interstitial Pt (3+, spin 1/2), 0.06 eV for Sc on Pt (2+, spin 1/2), 0.24 eV for Sc on Sb (2+), 0.30 eV for Sc on Sb (3+, spin 1/2), 0.18 eV for Sc on Sb (+, spin 1/2), 0.24 eV for Pt on Sc (+), 0.24 eV for Pt on Sb (+), 0.06 eV for the Sc vacancy (2−, spin 1/2), 0.24 eV for the Pt vacancy (2−), 0.12 eV for the Pt vacancy (−, spin 1/2), 0.24 eV for the Sb vacancy (3−, spin 1), 0.36 eV for the Sb vacancy (4−, spin 1/2), 0.24 eV for interstitial Pt (2−), 0.12 eV for interstitial Pt (−, spin 1/2), 0.12 eV for Sc on Pt (−, spin 2), 0.36 eV for Sc on Pt (3−, spin 2), 0.24 eV for Sc on Pt (2−, spin 3/2), 0.48 eV for Sc on Pt (4−, spin 3/2), 0.06 eV for Sc on Sb (−, spin 1/2), 0.12 eV for Pt on Sc (−), 0.06 eV for Pt on Sc (2−, spin 1/2), 0.12 eV for Pt on Sb (−, spin 1), 0.12 eV for Pt on Sb (4−, spin 1/2), 0.24 eV for Sb on Pt (3−), 0.48 eV for Sb on Pt (5−), 0.12 eV for Sb on Pt (2−, spin 1/2) and 0.36 eV for Sb on Pt (4−, spin 1/2). Far inside a band, a charge state that wasn't calculated can form first. So may one that the defect doesn't hold at the band's edge. Such a limit can therefore be too hopeful, by up to about 1 eV.", "The remaining notes are on the crystal's structure and ground state.", "Without spin–orbit coupling, a narrow gap in r²SCAN of a compound of Sb, Te, Hg or Tl can be too wide as well as too narrow."]}, "run_times": {"this_property": ["Our DFT code, r²SCAN single point (3 atoms, 5×5×5 k-mesh): 4 s on 4 vCPUs (Intel Xeon).", "Our DFT code, HSE06 single point (3 atoms, 6×6×6 k-mesh): 6 s on 16 vCPUs (AMD EPYC).", "Our DFT code, r²SCAN single point with band energies (3 atoms, 7×7×7 k-mesh, bands at 4 k-points): 6 s on 4 vCPUs (AMD EPYC).", "Our DFT code, r²SCAN DFPT Γ-point phonons, permittivity and Born charges with their ground state (3 atoms, 7×7×7 k-mesh, further k-points of its own for the field's response): 21 s on 4 vCPUs (Intel Xeon).", "pydefect, finite-size charge corrections, 212 runs: 1 to 4 s each on 4 vCPUs, summing to 6.0 min.", "Its runs, timed or not, include those on the perfect crystal, and any on an element, but not those behind its hull of competing phases."]}}